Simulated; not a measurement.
{"formula": "SeS", "space_group": "P1", "property": "electric field gradients and quadrupole couplings", "method": {"name": "r²SCAN+rVV10", "program": "dft", "known_error": "In our tests on 74 crystals, 83 quadrupole couplings of various elements lay typically 10% from the measured ones, and within 25% four times in five, though small ones can be far off."}, "notes": ["The gradients are for atoms at rest. Vzz is the tensor's principal value of largest size. A coupling is the size of eQVzz/h, for the isotope's tabulated quadrupole moment Q (Stone, IAEA, INDC(NDS)-0833, 2021). A site's number counts its element's sites in the structure's order.", "The remaining notes are on the crystal's structure and ground state.", "The gap in r²SCAN+rVV10 is typically 20 to 30% too narrow, by our tests."], "structure": {"cell": {"a": 4.273, "b": 4.34, "c": 9.434, "alpha": 89.98, "beta": 90.27, "gamma": 118.15}, "sites": [["Se", "1a", 0, 0, 0], ["Se", "1a", 0.0042, 0.0058, 0.5108], ["Se", "1a", 0.7728, 0.2282, 0.1783], ["S", "1a", 0.5772, 0.8123, 0.8314], ["S", "1a", 0.5829, 0.811, 0.3437], ["S", "1a", 0.7697, 0.1977, 0.6795]], "relaxed_in": "r²SCAN+rVV10", "starting_structure": "a guess, made by putting other elements into another crystal's structure, and relaxing or resizing it with learned potentials"}, "values": {"sites": {"Se1": {"Vzz_1e21_V_per_m2": -59.9, "asymmetry": 0.34}, "Se2": {"Vzz_1e21_V_per_m2": -63.5, "asymmetry": 0.33}, "Se3": {"Vzz_1e21_V_per_m2": -58.5, "asymmetry": 0.36}, "S1": {"Vzz_1e21_V_per_m2": -24.2, "asymmetry": 0.56, "Vzz_axis": "at 88° to its shortest bond (to S)", "isotope": "33S", "quadrupole_coupling_size_MHz": 40.6, "highest_NQR_line_MHz": 21.3}, "S2": {"Vzz_1e21_V_per_m2": -23.1, "asymmetry": 0.54, "Vzz_axis": "at 89° to its shortest bond (to Se)", "isotope": "33S", "quadrupole_coupling_size_MHz": 38.8, "highest_NQR_line_MHz": 20.3}, "S3": {"Vzz_1e21_V_per_m2": -24.6, "asymmetry": 0.55, "Vzz_axis": "at 89° to its shortest bond (to S)", "isotope": "33S", "quadrupole_coupling_size_MHz": 41.3, "highest_NQR_line_MHz": 21.7}}}, "ground_state": {"method": "r²SCAN+rVV10", "program": "dft", "energy_above_hull_meV_per_atom": 42, "magnetic_order": "none"}, "notes_on_the_results": {"notes": ["By Löwdin's projections, S1's p orbital along the axis of Vzz holds 1.80 electrons, and the two across it 1.17 each on average; S2's p orbital along the axis of Vzz holds 1.80 electrons, and the two across it 1.19 each on average; S3's p orbital along the axis of Vzz holds 1.81 electrons, and the two across it 1.16 each on average. These counts move charge from anions to cations, so they compare only between sites with like neighbours, and to about 0.03 electron. In our tests such counts followed large changes of a gradient, but not always those of about 10%."]}, "run_times": {"this_property": ["r²SCAN+rVV10 single point with electric field gradients (6 atoms, 252 k-points): 10 s on 16 vCPUs (AMD EPYC).", "r²SCAN+rVV10 single point (6 atoms, 252 k-points): 12 s on 16 vCPUs (AMD EPYC).", "Together these used 5.9 vCPU-minutes."]}}